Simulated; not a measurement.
{"formula": "Ca2Ag2Sn3", "space_group": "Cmcm", "property": "electric field gradients and quadrupole couplings", "method": {"name": "r²SCAN", "program": "dft", "known_error": "In our tests on 74 crystals, 83 quadrupole couplings of various elements lay typically 10% from the measured ones, and within 25% four times in five, though small ones can be far off."}, "notes": ["The gradients are for atoms at rest. Vzz is the tensor's principal value of largest size. A coupling is the size of eQVzz/h, for the isotope's tabulated quadrupole moment Q (Stone, IAEA, INDC(NDS)-0833, 2021). A site's number counts its element's sites in the structure's order.", "Spin–orbit coupling is left out, which can move the gradients at and beside Sn. In our tests it moved some heavy elements' by next to nothing, and Bi's in Bi₂Se₃ by over half.", "The remaining notes are on the crystal's structure and ground state.", "r²SCAN puts grey tin, the reference for Sn, about 0.1 eV per atom too far below white tin, the metal (against the real difference in Mehl et al., arXiv:2010.07168). So a metal's formation energy can be about 0.1 eV too high for each Sn atom, as our fit to measured intermetallics also finds, with a wide scatter. That changes its energy above the hull only where elemental Sn is a competing phase."], "caution": "Some of these results are doubtful; see the notes after them.", "structure": {"cell": {"a": 4.683, "b": 20.311, "c": 7.537}, "sites": [["Ca", "4c", 0, 0.0522, 0.25], ["Ca", "4c", 0, 0.8404, 0.25], ["Ag", "8f", 0, 0.3054, 0.5553], ["Sn", "4c", 0, 0.2225, 0.25], ["Sn", "8f", 0, 0.4347, 0.0625]], "relaxed_in": "r²SCAN", "starting_structure": "a calculated one from the Alexandria database"}, "values": {"sites": {"Ca1": {"Vzz_1e21_V_per_m2": -0.91, "asymmetry": 0.03, "Vzz_axis": "along c", "isotope": "43Ca", "quadrupole_coupling_size_MHz": 0.9, "highest_NQR_line_MHz": 0.193}, "Ca2": {"Vzz_1e21_V_per_m2": 1.04, "asymmetry": 0.12, "Vzz_axis": "along c", "isotope": "43Ca", "quadrupole_coupling_size_MHz": 1.03, "highest_NQR_line_MHz": 0.22}, "Ag": {"Vzz_1e21_V_per_m2": -2.45, "asymmetry": 0.24}, "Sn1": {"Vzz_1e21_V_per_m2": 8.63, "asymmetry": 0.03}, "Sn2": {"Vzz_1e21_V_per_m2": -6.18, "asymmetry": 0.52}}}, "ground_state": {"method": "r²SCAN", "program": "dft", "energy_above_hull_meV_per_atom": 30, "magnetic_order": "none"}, "notes_on_the_results": {"notes": ["At Ag, Sn1 and Sn2, a coarser mesh of k-points may change the gradient by up to a quarter, or by 0.04 × 10²¹ V/m² where it is small."]}, "run_times": {"this_property": ["r²SCAN single point with electric field gradients, 2 runs (14 atoms): 14 s (288 k-points) and 26 s (756 k-points) on 16 vCPUs (AMD EPYC)."]}}